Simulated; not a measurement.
{"title": "Dissociative adsorption, on W(110), with half a layer of O in threefold hollows (2×1): AlMe₃ monomer dissociates at its bond to Me", "sort": "dissociative adsorption", "process": "Steps of this sort occur in chemical vapour and atomic layer deposition. These molecules and this surface are one of many combinations that were calculated for comparison, and need not be a working process.", "equation": "AlMe₃ → AlMe₂* + Me*", "notation": "A star marks what is bound to the surface. Me is methyl. AlMe₃ arrives as a monomer. Such compounds can form dimers or chains, and the energies leave out what it takes to part those.", "surface": "W(110), with half a layer of O in threefold hollows (2×1)", "molecules": ["AlMe₃, trimethylaluminium (TMA)"], "series": [{"series": "on several surfaces: AlMe₃ monomer dissociates at its bond to Me", "what_changes": "the surface", "here": "W(110), with half a layer of O in threefold hollows (2×1)"}, {"series": "on W(110), with half a layer of O in threefold hollows (2×1): MMe₃ dissociates at its bond to Me", "what_changes": "the central atom M", "here": "Al (monomer)"}], "method": {"slab": "The slab was cut from the bulk crystal, with 4 atomic layers. The lowest 2 are held at the bulk's places. The cell has r²SCAN+rVV10's own lattice constants. For this record DFT relaxed all but the 32 held atoms of the slab's 72 (W₆₄O₈), in a periodic cell of 10.95 by 10.95 Å at 109° (1.13 nm²) that is 25 Å high.", "dft": "Plane-wave PAW DFT in our DFT code, with a cutoff of 540 eV (around which the plane waves fade out), a 3×3 mesh of k-points centred on Γ, Gaussian smearing of 0.2 eV and a dipole correction. Each gas is one molecule in a box, at the same cutoff. Structures were converged on r²SCAN+rVV10's own forces, to 0.03 eV/Å unless a doubt says otherwise, by our optimiser, in which a learned potential only chooses the next point. Each energy is then a single point with a search for lower electronic states, magnetic ones included. The values in rev-vdW-DF2 and RPBE are such single points on r²SCAN+rVV10's structures, and not those methods' own minima or saddles. RPBE has no dispersion term, so can put a state that dispersion binds, as it does a large adsorbed molecule, far too high.", "search": "Paths were searched with the potential PET-MAD (PET-MAD-S 1.6, learned from r²SCAN without spin), with D3(BJ) added. From 16 choices of reacting atoms it relaxed 224 poses with the bonds half made, tried to climb from 33 of them to saddles, and drove the bonds from 20 other starts, and found 13 paths, repeats included. The choices were of these sorts: with the molecule's Al brought to an O atom bonded to three W, and its C to a W atom bonded to one O and ten W; with the molecule's Al brought to an O atom bonded to three W, and its C to a W atom bonded to two O and ten W; over one W atom; with the molecule's Al brought to a W atom bonded to one O and ten W, and its C to a W atom bonded to one O and ten W; with the molecule's Al brought to a W atom bonded to two O and ten W, and its C to a W atom bonded to one O and ten W; with the molecule's Al brought to a W atom bonded to one O and ten W, and its C to a W atom bonded to two O and ten W. A second learned potential made 161 further searches for saddles and relaxed 200 poses of the adsorbed gas. 5 of the lowest paths were then tried in DFT. The record gives one that runs downhill from the gas if there is one, and otherwise the lowest, preferring those without side reactions. A lower path, or another reaction altogether, may exist. Any barrier between the gas and the path's start wasn't searched for in DFT.", "zero_point_terms": "They are harmonic, from the vibrations of 14 atoms at and around the reacting bonds, with all the others held. Each is for r²SCAN+rVV10's own states, and needn't suit a method whose value is between others.", "warnings": "The optimiser's points go through the program's interface for dynamics, which can warn of a trajectory's energy whenever the search jumps to an unrelated structure. A real change of electronic state at a given structure shows against its single point, and is then listed as a doubt."}, "known_errors": ["This sort of step missed our check against measurements. Against 10 barriers from the gas to the dissociation of H₂, CH₄ and NH₃ on elemental metals, derived from experiments, r²SCAN+rVV10 was off by 0.34 eV on average (55% of their mean size), and too low in 9. Of 24 differences over 0.3 eV between those cases, r²SCAN+rVV10 had the right sign in 24, and was off by 0.26 eV (35%) on average. Most of the references are for a rigid face, where ours relaxes. That of H₂ on Ru is on the way in from the gas, where ours is a later saddle. No precursor was checked.", "In 97 random steps of this kind, searched with one potential, a second search with twice the tries found a path more than 0.1 eV lower, or one with no barrier, in 16, where barriers averaged 0.9 eV. Three slower ones hadn't ended, and neither search can find a mechanism that wasn't among its routes.", "On our structures, mostly of non-metals, VASP's single points repeated 133 of r²SCAN+rVV10's barriers to 0.008 eV on average (1% of their mean size), and 159 reaction energies to 0.012 eV (1%). A finer k-mesh moved such values by under 0.01 eV on average (under 1%), and by 0.17 eV at most.", "Energies are electronic ones, extrapolated to no smearing, with no zero-point, thermal or entropy terms and no spin–orbit coupling. They hold for this slab and coverage, and the slab's size wasn't varied for this case."], "doubts": ["Some of these results are doubtful; see the notes after them."], "reacting_bonds": {"site_and_mechanism": "over one W atom (as the search began, since a pair that it drew together doesn't meet on the path)", "bonds_to_break": ["Al73–C78"], "pairs_that_the_search_drew_together": ["Al73–W51", "C78–W51"]}, "outcome": "No barrier was found along this path. DFT followed it downhill to the reacted state. It starts 0.26 eV below the reactants apart, with the gas's nearest atom 3.4 Å from one of the surface's. The gas can also stay whole, as the adsorbed complex, and the barrier from that is unknown.", "values": [{"quantity": "barrier from the path's start to its end", "definition": "No saddle was found, in r²SCAN+rVV10. The other methods didn't test that.", "eV": {"r²SCAN+rVV10": 0.0}}, {"quantity": "adsorption energy", "definition": "The energy of the adsorbed complex less that of the reactants apart. It's negative where the gas binds, before it reacts. Places near the reacting sites were searched, and DFT also began from the lowest pose of a separate search over the whole face.", "eV": {"r²SCAN+rVV10": -1.36, "rev-vdW-DF2": -1.1, "RPBE": 0.16}, "agreement": "The slab's 2 methods with dispersion agree on the sign, and span 0.26 eV, or 19% of r²SCAN+rVV10's value. RPBE, without dispersion, has the opposite sign to r²SCAN+rVV10.", "zero_point_term_to_add_eV": {"r²SCAN+rVV10": 0.05}}, {"quantity": "reaction energy", "definition": "The energy of the path's end less that of the reactants apart. It's negative where the step releases energy. The product is the minimum in which this path ends, and may not be the lowest.", "eV": {"r²SCAN+rVV10": -2.4, "rev-vdW-DF2": -2.09, "RPBE": -0.71}, "agreement": "The slab's 2 methods with dispersion agree on the sign, and span 0.31 eV, or 13% of r²SCAN+rVV10's value. RPBE, without dispersion, has the same sign as r²SCAN+rVV10.", "zero_point_term_to_add_eV": {"r²SCAN+rVV10": 0.08}}, {"quantity": "reaction energy to the lowest product found", "definition": "The same equation's energy, to the lowest product of a separate search over sites and conformers, which a learned potential proposed and DFT relaxed. No path to that product was calculated. This case's series take this value. Its route or site, before it relaxed: with the molecule's Al brought to an O atom bonded to three W, and its C to a W atom bonded to one O and ten W. In it O72 is bonded to Al73, W64, W60 and W61; Al73 is bonded to O72, O71, C82, C74 and W64; C78 is bonded to H79, H81, H80, W57 and W53.", "eV": {"r²SCAN+rVV10": -2.45, "rev-vdW-DF2": -2.13, "RPBE": -0.77}, "agreement": "The slab's 2 methods with dispersion agree on the sign, and span 0.32 eV, or 13% of r²SCAN+rVV10's value. RPBE, without dispersion, has the same sign as r²SCAN+rVV10."}], "states": {"about": "All of these are r²SCAN+rVV10's, unless a key names another method. An atom's number is its place in the cell, and a bonded neighbour is any atom within about 1.3 times the sum of the covalent radii, which at a saddle can be a mere contact. Energies count from the surface before the step, with any arriving gas far away. Where a molecule has no bound empty level, its LUMO is a state of its box. A d band's centre is taken from 10 eV below the Fermi level to 5 eV above. The dipole is the whole cell's, and is positive where its positive end is on top.", "in_order": [{"state": "the surface before the step", "is": "a minimum", "bonded_neighbours_Å": {"W51": "O67 2.04, 10 W at 2.63 to 3.20"}, "bader_charges_e": {"W51": 0.38}, "work_function_eV": 5.13, "d_band_centres_from_the_fermi_level_eV": {"W51": -0.55}, "dipole_e_Å": 0.0}, {"state": "the arriving gas", "is": "a molecule of AlC₃H₉", "lengths_Å": {"Al73–C78": 1.95}, "bonded_neighbours_Å": {"Al73": "C74 1.95, C78 1.95, C82 1.95", "C78": "H79 1.09, H80 1.09, H81 1.10, Al73 1.95"}, "bader_charges_e": {"Al73": 2.35, "C78": -0.75}, "homo_lumo_gap_eV": {"r²SCAN+rVV10": 5.74}}, {"state": "the adsorbed complex", "is": "a minimum off the path, the lowest that was found with the gas whole, which may lie at another site", "energy_eV": -1.36, "lengths_Å": {"Al73–C78": 1.95, "Al73–O65": 1.85, "C82–W50": 2.3}, "bonded_neighbours_Å": {"W50": "O66 2.16, C82 2.30, 10 W at 2.64 to 3.32", "O65": "Al73 1.85, W53 2.08, W54 2.16, W49 2.17", "Al73": "O65 1.85, C78 1.95, C74 1.96, C82 2.20, W49 3.23", "C78": "H81 1.09, H80 1.09, H79 1.10, Al73 1.95", "C82": "H84 1.09, H85 1.11, H83 1.12, Al73 2.20, W50 2.30"}, "bader_charges_e": {"W50": 0.59, "O65": -1.39, "Al73": 2.42, "C78": -0.74, "C82": -0.7, "sum over the atoms from the gas": 0.29}, "work_function_eV": 4.83, "dipole_e_Å": 0.17, "other_bonds_since_the_reactants": "W49–Al73, W50–C82 and O65–Al73 formed"}, {"state": "the path's start", "is": "no minimum, but the point from which DFT's free relaxation began, as the potential's search placed it", "energy_eV": -0.26, "lengths_Å": {"Al73–C78": 1.96, "Al73–W51": 5.92, "C78–W51": 5.22}}, {"state": "the path's end", "is": "a minimum", "energy_eV": -2.4, "lengths_Å": {"Al73–C78": 4.02, "Al73–W51": 4.65, "C78–W51": 3.09}, "bonded_neighbours_Å": {"W51": "O67 2.05, 10 W at 2.62 to 3.21", "Al73": "O71 1.89, O70 1.91, C74 1.95, C82 1.95, W63 2.97", "C78": "H80 1.09, H79 1.10, H81 1.10, W50 2.25, W62 2.46"}, "bader_charges_e": {"W51": 0.42, "Al73": 2.44, "C78": -0.5, "sum over the atoms from the gas": 0.51}, "work_function_eV": 4.74, "dipole_e_Å": 0.23, "other_bonds_since_the_reactants": "W50–C78, W62–C78, W63–Al73, O70–Al73 and O71–Al73 formed"}]}, "structures": {"about": "Positions in Å of the reacting groups and the atoms that hold them, with the vacuum along +z. The slab is periodic in its plane, so two bonded atoms may be printed a cell apart. The minima and saddles are r²SCAN+rVV10's.", "the path's start": "W50 6.29 -2.50 12.67; W51 5.38 0.08 12.67; W62 3.67 -2.61 12.72; W63 2.75 -0.03 12.72; O70 2.25 -1.67 13.87; O71 1.33 0.91 13.86; Al73 3.36 -1.81 17.90; C74 3.02 0.11 18.07; H75 3.32 0.43 19.08; H76 1.96 0.37 17.98; H77 3.58 0.73 17.37; C78 5.09 -2.43 17.23; H79 5.80 -2.43 18.06; H80 5.52 -1.79 16.46; H81 5.07 -3.46 16.85; C82 2.08 -3.09 18.63; H83 2.34 -3.30 19.68; H84 1.05 -2.72 18.64; H85 2.10 -4.06 18.12", "the path's end": "W50 6.27 -2.55 12.75; W51 5.37 0.11 12.65; W62 3.68 -2.56 12.78; W63 2.75 0.00 12.66; O70 2.22 -1.63 14.00; O71 1.38 0.81 14.00; Al73 1.64 -0.44 15.38; C74 3.15 0.13 16.48; H75 3.56 -0.68 17.09; H76 2.81 0.90 17.17; H77 3.97 0.56 15.91; C78 5.19 -2.21 14.69; H79 4.19 -2.48 15.07; H80 5.42 -1.22 15.11; H81 5.86 -2.95 15.16; C82 -0.06 -1.04 16.13; H83 -0.06 -0.88 17.22; H84 -0.93 -0.52 15.73; H85 -0.23 -2.11 15.97"}, "notes_on_the_results": {"doubts": ["The program warned of the electronic state or energy of the path's start (density in vacuum)."]}, "run_times": ["search for the step's paths with the learned potential PET-MAD and D3(BJ) (85 atoms): 4,476 s on 16 vCPUs (AMD EPYC).", "first guesses at the step's saddles with the learned potential PET-MAD and D3(BJ) (85 atoms): 331 s on 16 vCPUs (AMD EPYC).", "searches for saddles and their ends with a learned potential, and not DFT, 3 runs (85 atoms): 23 to 311 s each on one shared H100.", "turning groups about their bonds, with no energies: 3 s on 4 vCPUs (AMD EPYC).", "relaxations with a learned potential, and not DFT, 2 runs (85 atoms): 21 to 59 s each on one shared H100.", "checks of the proposed structures with the learned potential PET-MAD and D3(BJ), 2 runs (85 atoms): 21 to 89 s each on 8 vCPUs (AMD EPYC, Intel Xeon).", "r²SCAN+rVV10 relaxation in our DFT code, with the learned potential PET-MAD choosing the steps, 10 runs (72 to 85 atoms): 165 to 1,588 s each on 16 vCPUs (AMD EPYC, AMD EPYC 9755, Intel Xeon).", "r²SCAN+rVV10 single point in our DFT code, with a search for lower electronic states, 12 runs (72 to 85 atoms): 873 to 2,101 s each on 16 vCPUs (AMD EPYC, AMD EPYC 9755, Intel Xeon).", "r²SCAN+rVV10 relaxation of a molecule in our DFT code, with the learned potential PET-MAD choosing the steps (13 atoms): 27 s on 8 vCPUs (AMD EPYC).", "r²SCAN+rVV10 single point of a molecule in our DFT code, with a search for lower electronic states (13 atoms): 34 s on 8 vCPUs (AMD EPYC).", "r²SCAN+rVV10 search for saddles and their ends in our DFT code, with the learned potential PET-MAD choosing the steps (85 atoms): 17,975 s on 16 vCPUs (Intel Xeon).", "search for the lowest product with the learned potential PET-MAD and D3(BJ) (85 atoms): 339 s on 16 vCPUs (AMD EPYC).", "rev-vdW-DF2 single point in our DFT code, with a search for lower electronic states, 2 runs (72 to 85 atoms): 497 s each on 16 vCPUs (Intel Xeon).", "RPBE single point in our DFT code, with a search for lower electronic states, 2 runs (72 to 85 atoms): 303 to 350 s each on 16 vCPUs (AMD EPYC, Intel Xeon).", "rev-vdW-DF2 single point of a molecule in our DFT code, with a search for lower electronic states (13 atoms): 18 s on 8 vCPUs (AMD EPYC).", "RPBE single point of a molecule in our DFT code, with a search for lower electronic states (13 atoms): 9 s on 8 vCPUs (AMD EPYC).", "rev-vdW-DF2 single points on 2 structures in our DFT code, with a search for lower electronic states (85 atoms): 1,634 s on 16 vCPUs (AMD EPYC 9755).", "RPBE single points on 2 structures in our DFT code, with a search for lower electronic states (85 atoms): 1,589 s on 16 vCPUs (AMD EPYC 9755).", "r²SCAN+rVV10 force constants by finite differences in our DFT code, 3 runs (72 to 85 atoms): 233 to 6,904 s each on 16 vCPUs (AMD EPYC, AMD EPYC 9755, Intel Xeon).", "r²SCAN+rVV10 force constants by finite differences in our DFT code (13 atoms): 294 s on 8 vCPUs (AMD EPYC)."]}